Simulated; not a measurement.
{"formula": "LuPd", "space_group": "Pm-3m", "property": "relaxed structure and ground state", "method": {"name": "r²SCANh", "program": "dft", "in_general": "The crystal is relaxed with density functional theory in a plane-wave PAW code, using r²SCANh, a hybrid of r²SCAN with a tenth of exact exchange, with spin. DFT starts from a learned potential's guess (PET-MAD or PET-OMat) where that lies near the starting structure, and from the starting structure too where the guess goes far. A few collinear magnetic orders are tried wherever a moment survives, and the relaxation keeps the starting symmetry unless such an order lowers it. All this is at 0 K, for perfectly ordered crystals, without zero-point energy, spin–orbit coupling, a Hubbard U or long-range dispersion forces. Here r²SCAN relaxes each crystal first and searches its magnetic orders. r²SCANh then relaxes it again on a coarser k-mesh, and its energy is corrected to the usual mesh by the change that r²SCAN shows between the two. That leaves an error of about 2 meV per atom in an insulator, and up to 20 in a metal. Where both functionals give a crystal no moments and a gap of over 0.15 eV, and r²SCAN shows that the coarser mesh displaces its structure, that is corrected in the same way."}, "notes": ["r²SCANh began from r²SCAN's result, and ran on a coarser k-mesh. Its energy is corrected to the usual mesh by the change that r²SCAN shows between the two, which in a metal leaves it uncertain by 5 to 20 meV per atom."], "structure": {"cell": {"a": 3.419}, "sites": [["Lu", "1a", 0, 0, 0], ["Pd", "1b", 0.5, 0.5, 0.5]], "relaxed_in": "r²SCANh", "starting_structure": "a measured one from the Crystallography Open Database", "before_relaxation": {"space_group": "Pm-3m", "cell": {"a": 3.422}, "sites": [["Lu", "1a", 0, 0, 0], ["Pd", "1b", 0.5, 0.5, 0.5]]}}, "values": {"volume_Å3_per_atom": 19.99, "density_g_per_cm3": 11.69, "formation_energy_eV_per_atom": -0.981, "band_gap_eV": 0.0, "magnetic_order": "none"}, "measured": ["Measured at an unlisted temperature: a = 3.422 Å (Walter and Wohlleben, Physical Review B 35, 3576, 1987; COD 1523057). The relaxed volume is 0.3% smaller."], "notes_on_the_results": {"notes": ["Relaxed LuPd: space group Pm-3m, 2 atoms in the primitive cell, 19.99 Å³ per atom, 11.69 g/cm³", "Neighbours: Lu has 8 Pd at 2.96 Å and 6 Lu at 3.42 Å. Pd has 8 Lu at 2.96 Å and 6 Pd at 3.42 Å.", "Formation energy: −0.981 eV per atom, from hcp Lu (space group P6_3/mmc, ferromagnetic in the lowest state that our search found in r²SCANh, unlike the real metal) and fcc Pd (space group Fm-3m, ferromagnetic in the lowest state that our search found in r²SCANh, unlike the real metal).", "Magnetism: no moments. No lower state with moments came from a search in r²SCAN, or from a start with high spins in r²SCANh.", "r²SCAN had relaxed the crystal to 19.93 Å³ per atom.", "Band gap (r²SCANh): none, so it is a metal."]}, "run_times": {"this_calculation": ["r²SCAN single point, 6 runs (2 atoms): from 2 s (256 k-points, spin-polarised) to 4 s (5,324 k-points) on 4 vCPUs (AMD EPYC), summing to 18 s.", "r²SCAN relaxation, 2 runs (2 atoms, 5 steps): 4 s (2,916 k-points) and 7 s (5,324 k-points) on 4 vCPUs (AMD EPYC).", "r²SCANh single point, 3 runs (2 atoms, 1,024 k-points): from 23 s to 77 s (spin-polarised) on 16 vCPUs (AMD EPYC), summing to 2.6 min.", "r²SCANh relaxation (2 atoms, 1,024 k-points, 4 steps): 73 s on 16 vCPUs (AMD EPYC).", "Together these used 62 vCPU-minutes."]}}